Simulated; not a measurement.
{"formula": "YPt6Cu", "space_group": "P4/mmm", "property": "optical response and colour of a metal", "method": {"name": "r²SCAN", "program": "dft", "known_error": "In our tests on 21 metals, its reflectance near 633 nm missed the measured one by 4 percentage points in the median, but by 19 to 28 in copper, TiN and AuAl₂, and in an earlier test by 38 in VN."}, "notes": ["The spectrum is that of independent particles, without local fields or spin–orbit coupling. The free electrons' damping isn't calculated, but taken as 0.1 eV. The transitions between bands are smeared by 0.1 eV, and their lifetimes, which would smooth peaks and dips, are left out.", "A reflectance is a flat surface's at normal incidence, and the colour is that of its mirror reflection in daylight. They and ε are means over polarisations. The film is free-standing and has that mean ε, and the sunlight is AM1.5G. The sphere is far smaller than the wavelength, and a value for a range is a mean over photon energy. The dip is the lowest clear local minimum from 390 to 750 nm, and its place is only rough.", "The lowest plasmon is taken as the first energy at which ε₁ rises through zero with an ε₂ under 2, or under 5 if that zero is sharp. The strongest peak of energy loss can lie far higher. Over 8 eV ε₁ often grazes zero, so the plasmon can be many eV wide, and another zero could have counted. Its energy hasn't been tested against measurement."], "structure": {"cell": {"a": 3.993, "c": 7.952}, "sites": [["Y", "1a", 0, 0, 0], ["Pt", "1c", 0.5, 0.5, 0], ["Pt", "1d", 0.5, 0.5, 0.5], ["Pt", "4i", 0, 0.5, 0.2671], ["Cu", "1b", 0, 0, 0.5]], "relaxed_in": "r²SCAN", "starting_structure": "a calculated one from the Alexandria database"}, "values": {"unscreened_plasma_energy_of_free_electrons_eV": 4.9, "least_unscreened_plasma_energy_over_polarisations_eV": 4.6, "polarisation_of_plasmon_and_onset": "none, as they are those of the mean ε", "lowest_plasmon_eV": 21.63, "interband_onset_eV": null, "reflectance_percent": {"450 nm": 61, "550 nm": 58, "633 nm": 58, "650 nm": 58}, "permittivity_at_633_nm": {"ε1": -2.9, "ε2": 22}, "dip_in_reflectance": {"wavelength_nm": 620, "reflectance_percent": 57}, "interband_ε2": {"0.5 eV": 76, "0.75 eV": 70, "1 eV": 51, "1.25 eV": 38, "1.5 eV": 28, "2 eV": 22, "3 eV": 14, "5 eV": 8.5}, "plasmonic_quality_−ε1/ε2_at_633_nm": 0.13, "colour_CIELAB": {"L*": 81, "a*": 1, "b*": -2, "C*": 2}, "sunlight_absorbed_by_an_opaque_piece_percent": 35, "daylight_through_a_10_nm_film_percent": 19, "width_of_hyperbolic_range_eV": 0.0, "absorption_of_a_small_sphere_in_water_um2_per_um3": {"400 to 700 nm": 13, "700 to 1350 nm": 4.2}, "mean_interband_ε2_from_800_to_2500_nm": 52}, "ground_state": {"method": "r²SCAN", "program": "dft", "energy_above_hull_meV_per_atom": 35, "magnetic_order": "none"}, "notes_on_the_results": {"notes": ["The free electrons' plasma energy is 4.90 eV (5.0 across c and 4.6 along c). The mean ε₁ first rises through zero at 8.75 eV, but with an ε₂ of 3.6 that is too damped to count as a plasmon. With such a loss a zero counts only if its width is under a fifth of its energy, and this one's width is 4.50 eV. The lowest zero that is sharp, or has little loss, is the plasmon at 21.63 eV.", "The mean ε₂ of the transitions between bands is already over 1 at 0.3 eV, the lowest energy that is looked at, so no onset is given. A clear window, in which it stays under 1 just above the plasmon, is looked for only where the plasmon lies under 5 eV.", "The absorption of a small sphere of it in water has no strong, clear peak between 0.5 and 5 eV, but rises to 58 μm² per μm³ by 5 eV. The sphere's plasmon needs ε₁ near −3.5 and a small ε₂."]}, "run_times": {"this_property": ["r²SCAN single point with independent-particle optics (8 atoms, 486 k-points, 145 bands, k·p interpolation between the k-points): 85 s on 4 vCPUs (AMD EPYC)."]}}